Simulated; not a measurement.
{"formula": "HfZrPd2Cu2Al2", "space_group": "P-4m2", "property": "Bader charges", "method": {"name": "r²SCAN, with Bader's analysis of the density", "program": "our DFT code", "known_error": "In our tests on over 100 crystals, our DFT code's and VASP's mean charges of an element differed by 0.01 e in the median, and by about 0.3 e at most, in perchlorates, where our DFT code's match a calculation with all the electrons."}, "notes": ["Sites are numbered by element in the order of the structure's list, and are given only where an element's atoms differ by 0.05 e or more.", "A Bader charge is not an oxidation state: in a salt it's usually smaller, and in an alloy it also counts how the atoms share the space.", "Our own script averages the atoms' charges, and gives any maximum of the density on a bond between two like atoms of a non-metal or metalloid to those atoms.", "Electrons between the atoms, as in an electride, count as an atom's unless the density has a maximum there.", "The values leave out spin–orbit coupling."], "structure": {"cell": {"a": 4.456, "c": 6.312}, "sites": [["Hf", "1a", 0, 0, 0], ["Zr", "1c", 0.5, 0.5, 0.5], ["Pd", "2g", 0, 0.5, 0.2457], ["Cu", "2g", 0, 0.5, 0.7548], ["Al", "1b", 0.5, 0.5, 0], ["Al", "1d", 0, 0, 0.5]], "relaxed_in": "r²SCAN", "starting_structure": "a calculated one from the Open Quantum Materials Database"}, "values": {"mean_charges_e": {"Hf": 1.64, "Zr": 1.59, "Pd": -1.83, "Cu": -0.84, "Al": 1.05}, "charges_of_unlike_sites_e": {"Al1": 1.14, "Al2": 0.97}, "mean_basin_volumes_Å3": {"Hf": 13.2, "Zr": 13.4, "Pd": 22.4, "Cu": 16.2, "Al": 10.7}}, "ground_state": {"method": "r²SCAN", "program": "our DFT code", "energy_above_hull_meV_per_atom": 18, "magnetic_order": "none"}, "run_times": {"this_property": ["Our DFT code, r²SCAN single point with Bader charges (8 atoms, 720 k-points): 49 s on 4 vCPUs (AMD EPYC)."]}}